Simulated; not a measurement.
{"formula": "Sr2RhPd4Sb3", "space_group": "P-4m2", "property": "relaxed structure and formation energy", "method": {"name": "r²SCAN", "program": "dft", "known_error": "On compounds other than oxides and halides in our tests, it missed measured formation enthalpies by 0.06 eV per atom and volumes by 1.6% on average. Its competing phases and elements may have used any of our builds. Put on one zero, their energies agreed within 0.13 meV per atom in nine of ten, but about one magnetic run in fifty ended in another state."}, "notes": ["A learned potential took the relaxation's first steps, and DFT finished it. No distortion of lower symmetry was looked for, except any that an order of spins or orbitals brings, so the crystal may be unstable against one.", "The values with spin–orbit coupling rest on a further run, with no atom moved. All the others leave it out.", "The hull is built from a list of measured and predicted phases of these elements, in the same method. Most of those were relaxed by a learned potential and then loosely by DFT, which in a few left the potential's cell as it was.", "In our tests the cohesive energies of 22 transition metals missed by 0.4 eV per atom on average, and a compound carries its elements' errors in proportion.", "The states at the Fermi level are averaged over about 0.1 eV.", "A label such as Pd1 counts that element's sites, in the structure's order.", "Our list of phases has no other structure of this formula, so none was compared."], "values": {"formation_energy_eV_per_atom": -0.676, "energy_above_hull_meV_per_atom": 113, "cohesive_energy_eV_per_atom": 3.98, "band_gap_eV": 0.0, "states_at_fermi_level_per_eV_per_atom": 0.7, "unenhanced_sommerfeld_coefficient_mJ_per_K2_per_mol_of_atoms": 1.66, "density_g_per_cm3": 8.06, "volume_Å3_per_atom": 22.02, "magnetic_order": "none", "formation_energy_with_spin_orbit_eV_per_atom": -0.672, "band_gap_with_spin_orbit_eV": 0.0, "states_at_fermi_level_with_spin_orbit_per_eV_per_atom": 0.72, "dimensions_of_bonding": 3, "is_polar": false, "nearest_neighbours_Å": {"Pd–Sb": 2.6, "Rh–Pd": 2.69, "Sr–Pd": 3.35}, "neighbours": {"Sr": "8 Pd (4 at 3.35 and 4 at 3.65 Å), 6 Sb (4 at 3.44 and 2 at 3.49 Å) and 2 Rh at 3.49 Å", "Rh": "4 Pd at 2.69 Å, 4 Sb at 3.14 Å and 4 Sr at 3.49 Å [distorted cuboctahedron]", "Pd1 and Pd2": "4 Sb at 2.66 Å, 4 Pd at 3.14 Å and 4 Sr at 3.65 Å", "Pd3": "3 Sb (1 at 2.60 and 2 at 2.69 Å), 2 Rh at 2.69 Å and 4 Sr at 3.35 Å", "Sb1": "4 Pd at 2.69 Å, 4 Rh at 3.14 Å and 4 Sr at 3.49 Å [distorted cuboctahedron]", "Sb2": "5 Pd (1 at 2.60 and 4 at 2.66 Å) and 4 Sr at 3.44 Å"}, "lowest_mixture_of_other_formulas": [{"formula": "SrPd2Sb", "space_group": "Pna2_1", "share_of_atoms": 0.514, "formation_energy_eV_per_atom": -0.852, "structure_is_by_analogy": true}, {"formula": "SrPd3Sb2", "space_group": "C2/m", "share_of_atoms": 0.257, "formation_energy_eV_per_atom": -0.769, "structure_is_from": "Alexandria"}, {"formula": "SrRh6Sb4", "space_group": "P-6m2", "share_of_atoms": 0.157, "formation_energy_eV_per_atom": -0.602, "structure_is_by_analogy": true}, {"formula": "SrRhPdSb2", "space_group": "P4/nmm", "share_of_atoms": 0.071, "formation_energy_eV_per_atom": -0.824, "structure_is_from": "OQMD"}], "energy_above_that_mixture_meV_per_atom": 113}, "structure": {"cell": {"a": 4.436, "c": 11.192}, "sites": [["Sr", "2g", 0, 0.5, 0.2411], ["Rh", "1a", 0, 0, 0], ["Pd", "1c", 0.5, 0.5, 0.5], ["Pd", "1d", 0, 0, 0.5], ["Pd", "2g", 0, 0.5, 0.8643], ["Sb", "1b", 0.5, 0.5, 0], ["Sb", "2g", 0, 0.5, 0.6317]], "relaxed_in": "r²SCAN", "before_relaxation": {"source": "a calculated one from the Alexandria database", "space_group": "P-4m2", "cell": {"a": 4.449, "c": 11.332}, "sites": [["Sr", "2g", 0, 0.5, 0.2409], ["Rh", "1a", 0, 0, 0], ["Pd", "1c", 0.5, 0.5, 0.5], ["Pd", "1d", 0, 0, 0.5], ["Pd", "2g", 0, 0.5, 0.8619], ["Sb", "1b", 0.5, 0.5, 0], ["Sb", "2g", 0, 0.5, 0.6314]]}}, "notes_on_the_results": {"notes": ["The formation energy is relative to fcc Sr (ferromagnetic in r²SCAN, unlike the real metal; the moments lower that metal by about 8 meV per Sr atom), fcc Rh, fcc Pd (ferromagnetic in r²SCAN, unlike the real metal; the moments lower that metal by about 10 meV per Pd atom) and rhombohedral Sb.", "No lower state came from starting with parallel or opposed spins."]}, "run_times": {"relaxation_and_ground_state": ["The learned potential PET-MAD, first guess at the structure, which DFT may not use (10 atoms): 12 s on 4 vCPUs (AMD EPYC).", "r²SCAN single point, 14 runs: from 10 s (10 atoms, 144 k-points, light settings) to 92 s (20 atoms, 72 k-points, spin-polarised, light settings) on 4 vCPUs (AMD EPYC), summing to 6.9 min.", "r²SCAN single point (20 atoms, 72 k-points, spin-polarised, light settings): 40 s on 16 vCPUs (Intel Xeon).", "r²SCAN relaxation (10 atoms, 196 k-points, 4 steps): 12 s on 16 vCPUs (AMD EPYC).", "r²SCAN single point with band energies (10 atoms, 196 k-points, bands at 121 k-points): 14 s on 16 vCPUs (AMD EPYC).", "r²SCAN single point with density of states (10 atoms, 147 k-points, 1,176-point k-mesh for the density of states): 15 s on 16 vCPUs (AMD EPYC).", "r²SCAN+SOC single point with density of states (10 atoms, 147 k-points, 1,176-point k-mesh for the density of states): 47 s on 16 vCPUs (AMD EPYC).", "Together these used 62 vCPU-minutes."]}}